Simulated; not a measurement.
{"formula": "ZrSe2IBr", "space_group": "P-1", "property": "relaxed structure and formation energy", "method": {"name": "r²SCAN+rVV10", "program": "dft", "known_error": "On layered crystals in our tests, it missed measured formation enthalpies by 0.08 eV per atom and volumes by 1.9% on average. Its competing phases and elements may have used any of our builds. Put on one zero, their energies agreed within 0.13 meV per atom in nine of ten, but about one magnetic run in fifty ended in another state."}, "notes": ["A learned potential took the relaxation's first steps, and DFT finished it. No distortion of lower symmetry was looked for, except any that an order of spins or orbitals brings, so the crystal may be unstable against one.", "The values with spin–orbit coupling rest on a further run, with no atom moved. All the others leave it out.", "The hull is built from a list of measured and predicted phases of these elements, in the same method. Most of those were relaxed by a learned potential and then loosely by DFT, which in a few left the potential's cell as it was.", "In our tests the cohesive energies of 22 transition metals missed by 0.4 eV per atom on average, and a compound carries its elements' errors in proportion.", "A label such as Se1 counts that element's sites, in the structure's order.", "Our list of phases has no other structure of this formula, so none was compared.", "The gap in r²SCAN+rVV10 is typically 20 to 30% too narrow, by our tests."], "structure": {"cell": {"a": 7.052, "b": 7.134, "c": 7.4, "alpha": 67.51, "beta": 71.23, "gamma": 62.19}, "sites": [["Zr", "2i", 0.1294, 0.2234, 0.5001], ["Se", "2i", 0.0521, 0.5947, 0.1822], ["Se", "2i", 0.2567, 0.4632, 0.6152], ["I", "2i", 0.4209, 0.8333, 0.7615], ["Br", "2i", 0.1583, 0.9886, 0.27]], "relaxed_in": "r²SCAN+rVV10", "before_relaxation": {"source": "a calculated one from the Open Quantum Materials Database", "space_group": "P-1", "cell": {"a": 7.115, "b": 7.185, "c": 7.835, "alpha": 69.04, "beta": 69.71, "gamma": 61.96}, "sites": [["Zr", "2i", 0.1301, 0.2223, 0.4998], ["Se", "2i", 0.0623, 0.5801, 0.1972], ["Se", "2i", 0.2526, 0.4709, 0.6021], ["I", "2i", 0.4128, 0.8472, 0.7466], ["Br", "2i", 0.1634, 0.9816, 0.278]]}}, "values": {"formation_energy_eV_per_atom": -1.168, "energy_above_hull_meV_per_atom": 0, "cohesive_energy_eV_per_atom": 4.03, "band_gap_eV": 1.39, "gap_is_direct": false, "least_direct_gap_eV": 1.48, "density_g_per_cm3": 5.06, "volume_Å3_per_atom": 29.95, "magnetic_order": "none", "formation_energy_with_spin_orbit_eV_per_atom": -1.162, "band_gap_with_spin_orbit_eV": 1.35, "least_direct_gap_with_spin_orbit_eV": 1.43, "dimensions_of_bonding": 2, "is_polar": false, "nearest_neighbours_Å": {"Se–Se": 2.33, "Zr–Br": 2.72, "Zr–I": 2.97}, "neighbours": {"Zr": "2 Br at 2.72 and 2.82 Å, 4 Se (2 at 2.74, 1 at 2.75 and 1 at 2.77 Å) and 2 I at 2.97 and 3.07 Å", "Se1": "1 Se at 2.33 Å and 2 Zr at 2.75 and 2.77 Å", "Se2": "1 Se at 2.33 Å and 2 Zr at 2.74 Å", "I": "2 Zr at 2.97 and 3.07 Å (102° apart)", "Br": "2 Zr at 2.72 and 2.82 Å (103° apart)"}, "shortest_distances_of_other_pairs_Å": {"Zr–Zr": 3.49}, "lowest_mixture_of_other_formulas": [{"formula": "ZrSe2Br2", "space_group": "P-1", "share_of_atoms": 0.5, "formation_energy_eV_per_atom": -1.296, "structure_is_from": "OQMD"}, {"formula": "ZrSe2I2", "space_group": "P-1", "share_of_atoms": 0.5, "formation_energy_eV_per_atom": -1.039, "structure_is_from": "Alexandria"}], "energy_above_that_mixture_meV_per_atom": 0}, "notes_on_the_results": {"notes": ["Through its 4 Se, 2 I and 2 Br, Zr shares a face with 1 Zr, and edges with 2 Zr.", "The strongest bonds, judged by their lengths, form layers, and the shortest contact between those is Se–Br at 3.70 Å.", "The formation energy is relative to ω-Zr (lower in r²SCAN+rVV10 than its usual form), trigonal Se, solid I₂ and solid Br₂.", "No moments survive from a start with parallel spins.", "The band gap is indirect, from a point near k = (0.41, 0.13, 0.61) to a point near k = (0.24, 0.18, −0.05). The least direct gap lies at a point near k = (0.39, 0.22, −0.24). Here k is in the reciprocal axes of the conventional cell."]}, "run_times": {"relaxation_and_ground_state": ["The learned potential PET-MAD, first guess at the structure, which DFT may not use (10 atoms): 16 s on 4 vCPUs (AMD EPYC).", "r²SCAN+rVV10 single point (10 atoms, 36 k-points, spin-polarised): 10 s on 16 vCPUs (Intel Xeon).", "r²SCAN+rVV10 single point (10 atoms, 3×3×3 k-mesh): 13 s on 4 vCPUs (Intel Xeon).", "r²SCAN+rVV10 relaxation, 2 runs (10 atoms): 15 s (36 k-points, 10 steps) and 21 s (150 k-points, 2 steps) on 16 vCPUs (Intel Xeon).", "r²SCAN+rVV10 single point with band energies, 3 runs (10 atoms, 48 k-points): from 7 s (bands at 53 k-points) to 25 s (bands at 126 k-points) on 16 vCPUs, summing to 47 s.", "r²SCAN+rVV10+SOC single point with band energies (10 atoms, 3×3×3 k-mesh, bands at 15 k-points): 22 s on 16 vCPUs (Intel Xeon).", "Together these used 33 vCPU-minutes."]}}